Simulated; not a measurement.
{"material": "F-43m BN(110) on Fm-3m Au(110)", "what": "A dielectric film's permittivity, and the inverse capacitance of its ideal interface, calculated in r²SCAN+rVV10", "check_against_measurements": "The interface capacitance from this method failed its check against measurements, so it is only an ideal, abrupt interface's and shouldn't be taken for a real device's. On six measured capacitors it did worse than guessing, being about 60 m²/F too low for two of amorphous Al₂O₃, for which sapphire stood in, and from 7 too low to 9 too high for the others. The permittivities were far better than guessing, but also missed the bars that were set beforehand: the static one through a few crystals with soft modes, and the electronic one narrowly.", "cell": {"method": "Both lattices are from r²SCAN+rVV10 in VASP, and the electrode is strained to fit the film. This is the pair's smallest fit, whose faces needn't be those that would grow. The learned potential PET-MAD, with D3's dispersion, relaxed 32 placings and chose the endings and how the two lie. r²SCAN+rVV10 in our DFT code then relaxed the stack to 0.01 eV/Å, within any symmetry that it nearly had, and with the electrode's last 3 Å held where that potential left it. The DFT runs have no spin. It wasn't searched for unstable modes, and nothing tests whether the two would react.", "film": {"bulk_lattice_lengths_A": [3.611, 3.611, 3.611], "atoms": 136, "thickness_between_outer_atoms_A": 20.4, "plane_at_the_interface_before_relaxing": "4 B and 4 N"}, "electrode": {"bulk_lattice_lengths_A": [4.112, 4.112, 4.112], "atoms": 21, "thickness_between_outer_atoms_A": 8.4, "plane_at_the_interface_before_relaxing": "3 Au", "strain_in_the_plane": "+1.4% and +1.4%"}, "shortest_distance_across": "2.25 Å, from the electrode's Au to the film's B"}, "definitions": "The permittivity is along the film's normal. For a film of thickness t, 1/C per area is t/(ε ε₀) plus this one interface's inverse capacitance, and a capacitor's other interface adds its own. t counts from where the film would begin if all its atoms had the density of its middle, and each Å by which that plane is moved into the film adds 11.29/ε m²/F. A negative value only means that the film acts thinner than t. The added oxide thickness is the same quantity in Å of SiO₂. The electrode's imperfect screening is included. A small part of that, the Fermi level's rise within its bands, was worked out from its levels outside the program. Here t counts from 1.44 Å above the electrode's highest atom. Our DFT code's own output counts t from the input's dielectric_boundary, midway between the two sides, and lacks that small part, so it prints another value.", "with_relaxed_ions": {"method": "r²SCAN+rVV10, on 5×4 k-points with 0.15 eV of Gaussian smearing. A charged sheet over the film draws in 3×10¹² electrons per cm², and the values come from a straight line through the potential's change in the film. The ions relax in its field, at 0 K, with the film free along its normal and in shear but clamped in its plane. Constant forces cancel those that the first relaxation left.", "program": "Our DFT code (PAW, 500 eV)", "known_error": "The permittivity was a median of 4% from measurements at room temperature, on 39 crystals, but four of the five measured above 30 came out 18 to 110% too high. The inverse capacitance failed its check, and in trials on about 40 stacks a thicker film, a tighter relaxation or an electrode's finer k-mesh moved it by up to 0.8 m²/F, but for one that then fell into another structure.", "errors_from_the_lines_bend_and_any_leak_alone": {"permittivity": 0.03, "inverse_capacitance_m2_per_F": 0.08}, "static_permittivity": 7.14, "inverse_interface_capacitance_m2_per_F": -1.5, "added_oxide_thickness_A": -0.5}, "with_frozen_ions": {"method": "r²SCAN+rVV10, on 5×4 k-points with 0.15 eV of Gaussian smearing. A charged sheet over the film draws in 3×10¹² electrons per cm², and the values come from a straight line through the potential's change in the film. The ions are frozen.", "program": "Our DFT code (PAW, 500 eV)", "known_error": "The permittivity was 5% too high on average, against 36 measured crystals. This inverse capacitance wasn't compared with measurements. A k-mesh twice as fine moved it by up to 0.3 m²/F on ten electrodes. VASP repeated it within 0.5 on five of the six stacks that had a value in both codes.", "errors_from_the_lines_bend_and_any_leak_alone": {"permittivity": 0.02, "inverse_capacitance_m2_per_F": 0.1}, "electronic_permittivity": 4.48, "inverse_interface_capacitance_m2_per_F": -0.4, "added_oxide_thickness_A": -0.1}, "bulk_crystal": {"method": "The dielectric response of the film's bulk crystal in r²SCAN+rVV10, along the film's normal, at 0 K and in a fixed cell", "program": "our DFT code", "known_error": "Against measurements, the electronic value was 5% too high on average (41 crystals). The static one was a median of 5% off (43), but up to 60% too high where a mode is soft, and over three times too high in rutile.", "pressure_at_this_lattice_GPa": -1.2, "static_permittivity": 6.94, "electronic_permittivity": 4.47}, "structure": {"about": "As relaxed above. The first 136 atoms are the film's.", "cell_in_the_plane_A": [[5.106, 0.0], [0.0, 7.221]], "symbols": "B N B N B N B N B N B N B N B N B N B N B N B N B N B N B N B N B N B N B N B N B N B N B N B N B N B N B N B N B N B N B N B N B N B N B N B N B N B N B N B N B N B N B N B N B N B N B N B N B N B N B N B N B N B N B N B N B N B N B N B N B N B N B N B N B N B N B N B N Au Au Au Au Au Au Au Au Au Au Au Au Au Au Au Au Au Au Au Au Au", "positions_A": "5.10 6.87 36.68; 1.27 2.60 36.89; 1.27 1.63 35.68; 5.10 0.75 35.65; -0.01 3.44 34.33; 1.27 2.54 34.34; 1.27 1.64 33.07; -0.01 0.74 33.07; -0.01 3.45 31.79; 1.27 2.54 31.79; 1.27 1.64 30.52; -0.01 0.74 30.52; -0.01 3.45 29.24; 1.27 2.54 29.24; 1.27 1.64 27.97; -0.01 0.74 27.97; -0.01 -0.16 26.69; 1.27 2.54 26.69; 1.27 1.64 25.42; -0.01 0.74 25.42; -0.01 3.45 24.14; 1.27 2.54 24.14; 1.27 1.64 22.87; -0.01 0.74 22.87; -0.01 -0.16 21.59; 1.27 2.54 21.59; 1.27 1.65 20.31; -0.01 0.74 20.32; 5.10 7.05 19.06; 1.27 2.55 19.05; 1.27 1.65 17.73; 5.10 0.77 17.75; 5.09 6.91 16.72; 1.27 2.57 16.51; 5.10 3.26 36.68; 1.27 6.21 36.89; 1.27 5.24 35.68; 5.10 4.37 35.65; -0.01 7.05 34.33; 1.27 6.15 34.34; 1.27 5.25 33.07; -0.01 4.35 33.07; -0.01 7.06 31.79; 1.27 6.15 31.79; 1.27 5.25 30.52; -0.01 4.35 30.52; -0.01 7.06 29.24; 1.27 6.15 29.24; 1.27 5.25 27.97; -0.01 4.35 27.97; -0.01 3.45 26.69; 1.27 6.16 26.69; 1.27 5.25 25.42; -0.01 4.35 25.42; -0.01 7.06 24.14; 1.27 6.16 24.14; 1.27 5.25 22.87; -0.01 4.35 22.86; -0.01 3.45 21.59; 1.27 6.15 21.59; 1.27 5.25 20.31; -0.01 4.35 20.31; -0.01 3.45 19.03; 1.27 6.15 19.04; 1.26 5.22 17.71; 5.09 4.36 17.72; 0.00 3.34 16.49; 1.28 6.25 16.52; 2.54 6.87 36.68; 3.82 2.60 36.89; 3.82 1.63 35.68; 2.54 0.75 35.65; 2.54 3.44 34.33; 3.82 2.54 34.34; 3.82 1.64 33.07; 2.54 0.74 33.07; 2.54 3.45 31.79; 3.82 2.54 31.79; 3.82 1.64 30.52; 2.54 0.74 30.52; 2.54 3.45 29.24; 3.82 2.54 29.24; 3.82 1.64 27.97; 2.54 0.74 27.97; 2.54 -0.16 26.69; 3.82 2.54 26.69; 3.82 1.64 25.42; 2.54 0.74 25.42; 2.54 3.45 24.14; 3.82 2.54 24.14; 3.82 1.64 22.87; 2.54 0.74 22.87; 2.54 -0.16 21.59; 3.82 2.54 21.59; 3.82 1.64 20.31; 2.54 0.74 20.32; 2.55 7.05 19.06; 3.82 2.55 19.04; 3.82 1.64 17.74; 2.55 0.76 17.76; 2.57 6.93 16.69; 3.79 2.56 16.49; 2.54 3.26 36.68; 3.82 6.21 36.89; 3.82 5.24 35.68; 2.54 4.37 35.65; 2.54 7.05 34.33; 3.82 6.15 34.34; 3.82 5.25 33.07; 2.54 4.35 33.07; 2.54 7.06 31.79; 3.82 6.15 31.79; 3.82 5.25 30.52; 2.54 4.35 30.52; 2.54 7.06 29.24; 3.82 6.15 29.24; 3.82 5.25 27.97; 2.54 4.35 27.97; 2.54 3.45 26.69; 3.82 6.16 26.69; 3.82 5.25 25.42; 2.54 4.35 25.42; 2.54 7.06 24.14; 3.82 6.16 24.14; 3.82 5.25 22.87; 2.54 4.35 22.87; 2.54 3.45 21.59; 3.82 6.15 21.59; 3.82 5.25 20.31; 2.54 4.35 20.31; 2.54 3.44 19.06; 3.82 6.15 19.05; 3.83 5.24 17.71; 2.54 4.36 17.72; 2.52 3.24 16.70; 3.83 6.22 16.53; 3.36 1.69 6.00; 0.80 1.69 7.20; 3.36 1.70 8.78; 0.81 1.71 10.14; 3.40 1.70 11.63; 0.88 1.72 13.07; 3.47 1.57 14.42; 5.06 4.10 6.00; 2.51 4.10 7.20; 5.06 4.11 8.78; 2.51 4.09 10.14; 5.06 4.11 11.57; 2.53 4.05 13.06; 5.05 4.13 14.38; 1.65 6.51 6.00; 4.21 6.51 7.20; 1.66 6.51 8.78; 4.20 6.52 10.11; 1.61 6.52 11.55; 4.14 6.49 12.99; 1.59 6.47 14.24"}, "run_times": ["structure search with the learned potential PET-MAD and D3 (157 atoms): 517 s on 16 vCPUs (AMD EPYC).", "r²SCAN+rVV10 relaxation of the stack in our DFT code (157 atoms): 517 s on 32 vCPUs (AMD EPYC).", "r²SCAN+rVV10 gating of the stack with frozen ions in our DFT code (157 atoms): 705 s on 16 vCPUs (AMD EPYC).", "r²SCAN+rVV10 gating of the stack with relaxed ions in our DFT code (157 atoms): 1,334 s on 32 vCPUs (AMD EPYC).", "r²SCAN+rVV10 dielectric response of the bulk crystal in our DFT code (2 atoms): 13 s on 16 vCPUs (AMD EPYC)."]}